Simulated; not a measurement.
{"formula": "Sr2In", "space_group": "Pnma", "property": "Bader charges", "method": {"name": "r²SCAN, with Bader's analysis of the density", "program": "our DFT code", "known_error": "In our tests on over 100 crystals, our DFT code's and VASP's mean charges of an element differed by 0.01 e in the median, and by about 0.3 e at most, in perchlorates, where our DFT code's match a calculation with all the electrons."}, "notes": ["A Bader charge is not an oxidation state: in a salt it's usually smaller, and in an alloy it also counts how the atoms share the space.", "Our own script averages the atoms' charges, and gives any maximum of the density on a bond between two like atoms of a non-metal or metalloid to those atoms.", "Electrons between the atoms, as in an electride, count as an atom's unless the density has a maximum there."], "caution": "The crystal's structure or ground state is in some doubt; see the notes after the results.", "values": {"mean_charges_e": {"Sr": 1.2, "In": -2.4}, "mean_basin_volumes_Å3": {"Sr": 25.6, "In": 66.8}}, "structure": {"cell": {"a": 7.939, "b": 5.639, "c": 10.555}, "sites": [["Sr", "4c", 0.0292, 0.25, 0.1889], ["Sr", "4c", 0.1618, 0.25, 0.5693], ["In", "4c", 0.2342, 0.25, 0.8884]], "relaxed_in": "r²SCAN", "starting_structure": "a calculated one from the Alexandria database"}, "ground_state": {"method": "r²SCAN", "program": "our DFT code", "energy_above_hull_meV_per_atom": 7, "magnetic_order": "none"}, "notes_on_the_results": {"notes": ["The remaining notes are on the crystal's structure and ground state.", "Learned potentials relaxed some other structures of this formula and put them higher, and DFT didn't calculate them, so one may still be lower."]}, "run_times": {"this_property": ["Our DFT code, r²SCAN single point with Bader charges (12 atoms, 200 k-points): 15 s on 16 vCPUs (AMD EPYC)."]}}